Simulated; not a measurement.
{"formula": "K2Te", "space_group": "Fm-3m", "property": "relaxed structure and ground state", "method": {"name": "vdW-DF3-opt2", "program": "VASP 6.6.1", "in_general": "The crystal is relaxed with density functional theory in VASP, a plane-wave PAW code, using vdW-DF3-opt2, a nonlocal van der Waals functional, with spin. DFT starts from a learned potential's guess (PET-MAD or PET-OMat) where that lies near the starting structure, and from the starting structure too where the guess goes far. A few collinear magnetic orders are tried wherever a moment survives, and the relaxation keeps the starting symmetry unless such an order lowers it. All this is at 0 K, for perfectly ordered crystals, without zero-point energy, spin–orbit coupling or a Hubbard U. VASP gives the energies, forces and stresses, and our own optimiser moves the atoms and the cell, with the stress corrected for the finite cutoff.", "caveats": ["Spin–orbit coupling, which is left out, may narrow this gap. In our tests on 257 tellurides, pooled over methods from PBE and r²SCAN to hybrids and G₀W₀, it took 0.2 eV off the gap in the median, and up to 0.6."]}, "values": {"volume_Å3_per_atom": 44.21, "density_g_per_cm3": 2.58, "formation_energy_eV_per_atom": -1.039, "band_gap_eV": 2.04, "least_direct_gap_eV": 2.11, "magnetic_order": "none"}, "structure": {"cell": {"a": 8.095}, "sites": [["K", "8c", 0.25, 0.25, 0.25], ["Te", "4a", 0, 0, 0]], "relaxed_in": "vdW-DF3-opt2", "starting_structure": "a measured one from the Crystallography Open Database", "before_relaxation": {"space_group": "Fm-3m", "cell": {"a": 8.152}, "sites": [["K", "8c", 0.25, 0.25, 0.25], ["Te", "4a", 0, 0, 0]]}}, "measured": ["Measured at an unlisted temperature: a = 8.152 Å (Zintl et al., Zeitschrift für Elektrochemie und angewandte physikalische Chemie 40, 588, 1934; COD 1011377). Cells that old were often given in kX units, and so may be 0.2% too short. The relaxed volume is 2.1% smaller."], "notes_on_the_results": {"notes": ["Relaxed K₂Te: space group Fm-3m, 3 atoms in the primitive cell, 44.21 Å³ per atom, 2.58 g/cm³", "Neighbours: K has 4 Te at 3.51 Å [KTe₄ tetrahedron]. Te has 8 K at 3.51 Å [TeK₈ cube].", "Formation energy: −1.039 eV per atom, from bcc K (space group Im-3m) and trigonal Te (space group P3_121).", "Magnetism: no moments survive from a start with parallel spins.", "Band gap (vdW-DF3-opt2): 2.04 eV, indirect, from L to Γ. The least direct gap is 2.11 eV, at Γ. Spin–orbit coupling, which is left out, may narrow this gap. In our tests on 257 tellurides, pooled over methods from PBE and r²SCAN to hybrids and G₀W₀, it took 0.2 eV off the gap in the median, and up to 0.6."]}, "run_times": {"this_calculation": ["VASP, vdW-DF3-opt2 single point (3 atoms, 4×4×4 k-mesh, spin-polarised, light settings): 25 s on 16 vCPUs (AMD EPYC).", "The learned potential PET-OMat, finite-difference Hessian to precondition DFT's relaxation, 2 runs (3 atoms): 8 to 13 s each on 4 vCPUs (AMD EPYC).", "VASP, vdW-DF3-opt2 relaxation, 2 runs (3 atoms, 3 steps): 45 s (4×4×4 k-mesh) and 57 s (6×6×6 k-mesh) on 16 vCPUs (AMD EPYC).", "VASP, vdW-DF3-opt2 single point with band energies (3 atoms, 4×4×4 k-mesh, bands at 44 k-points): 35 s on 16 vCPUs (AMD EPYC).", "Together these used 45 vCPU-minutes."]}}